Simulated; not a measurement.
{"series": "on bare Cu(111): first L is adsorbed alone; and in this step it breaks at its C–H bond", "what_changes": "the ligand L", "about": "These values are gathered from the members' own records, and the series may have further members that aren't given here. A pair of members is compared in the methods that have both. The methods disagree on it if two put it in opposite orders, each by more than any stated margin, and it's otherwise too close to tell if one is within that margin. Signs are counted likewise. A percentage is null where the mean size is within the margin. Agreement between methods doesn't show that they're right.", "quantities": [{"quantity": "the barrier from the lowest earlier minimum on the surface to the saddle, in eV", "methods_and_checks": ["Plane-wave PAW DFT on slabs in the DFT code, with no zero-point terms. A learned potential proposed the structures, r²SCAN+rVV10 converged them, and any other method is a single point on those. This sort of step passed our check against measurements. Against 3 measured barriers to breaking a C–H bond of an alkyl or of formate, on Cu and Al, with zero-point terms added, r²SCAN+rVV10 was off by 0.17 eV on average (16% of their mean size), and too low in each. On the same structures the error was 0.20 eV (19%) in rev-vdW-DF2, 0.23 eV (22%) in RPBE. Of 2 differences over 0.3 eV between those cases, r²SCAN+rVV10 had the right sign in 2, and was off by 0.21 eV (30%) on average. One reference rests on a desorption peak with an assumed prefactor, and no other bond or metal was checked. RPBE has no dispersion term, so can put a state that dispersion binds, as it does a large adsorbed molecule, far too high. The methods' agreement is therefore also counted without it."], "members": [{"member": "Cp", "r²SCAN+rVV10": 1.88, "rev-vdW-DF2": 1.87, "RPBE": 1.94}, {"member": "Et", "r²SCAN+rVV10": 0.73, "rev-vdW-DF2": 0.75, "RPBE": 0.88}, {"member": "Me", "r²SCAN+rVV10": 1.36, "rev-vdW-DF2": 1.36, "RPBE": 1.46}, {"member": "NMe₂", "r²SCAN+rVV10": 1.02, "rev-vdW-DF2": 1.0, "RPBE": 1.0}], "agreement": {"margin": 0.03, "all methods but RPBE": {"on_each_member's_sign": {"agree": 4, "disagree": 0}, "on_each_pair's_order": {"agree": 6, "disagree": 0}}, "all methods": {"on_each_member's_sign": {"agree": 4, "disagree": 0}, "on_each_pair's_order": {"agree": 6, "disagree": 0}}, "rev-vdW-DF2 against r²SCAN+rVV10": {"on_each_member's_sign": {"agree": 4, "disagree": 0}, "on_each_pair's_order": {"agree": 6, "disagree": 0}, "mean_difference": -0.0025, "mean_absolute_difference_as_percent_of_the_mean_size": 1.0, "mean_absolute_difference_in_changes_between_members_as_percent_of_their_mean_size": 3.4}, "RPBE against r²SCAN+rVV10": {"on_each_member's_sign": {"agree": 4, "disagree": 0}, "on_each_pair's_order": {"agree": 6, "disagree": 0}, "mean_difference": 0.0725, "mean_absolute_difference_as_percent_of_the_mean_size": 6.6, "mean_absolute_difference_in_changes_between_members_as_percent_of_their_mean_size": 14.5}}}, {"quantity": "the largest rise on the whole way from the reactants to the products, any desorption included, in eV", "methods_and_checks": ["Plane-wave PAW DFT on slabs in the DFT code, with no zero-point terms. A learned potential proposed the structures, r²SCAN+rVV10 converged them, and any other method is a single point on those. This sort of step passed our check against measurements. Against 3 measured barriers to breaking a C–H bond of an alkyl or of formate, on Cu and Al, with zero-point terms added, r²SCAN+rVV10 was off by 0.17 eV on average (16% of their mean size), and too low in each. On the same structures the error was 0.20 eV (19%) in rev-vdW-DF2, 0.23 eV (22%) in RPBE. Of 2 differences over 0.3 eV between those cases, r²SCAN+rVV10 had the right sign in 2, and was off by 0.21 eV (30%) on average. One reference rests on a desorption peak with an assumed prefactor, and no other bond or metal was checked. RPBE has no dispersion term, so can put a state that dispersion binds, as it does a large adsorbed molecule, far too high. The methods' agreement is therefore also counted without it."], "members": [{"member": "Cp", "r²SCAN+rVV10": 1.88, "rev-vdW-DF2": 1.87, "RPBE": 1.94}, {"member": "Et", "r²SCAN+rVV10": 0.73, "rev-vdW-DF2": 0.75, "RPBE": 0.88}, {"member": "Me", "r²SCAN+rVV10": 1.36, "rev-vdW-DF2": 1.36, "RPBE": 1.46}, {"member": "NMe₂", "r²SCAN+rVV10": 1.02, "rev-vdW-DF2": 1.0, "RPBE": 1.0}], "agreement": {"margin": 0.03, "all methods but RPBE": {"on_each_member's_sign": {"agree": 4, "disagree": 0}, "on_each_pair's_order": {"agree": 6, "disagree": 0}}, "all methods": {"on_each_member's_sign": {"agree": 4, "disagree": 0}, "on_each_pair's_order": {"agree": 6, "disagree": 0}}, "rev-vdW-DF2 against r²SCAN+rVV10": {"on_each_member's_sign": {"agree": 4, "disagree": 0}, "on_each_pair's_order": {"agree": 6, "disagree": 0}, "mean_difference": -0.0025, "mean_absolute_difference_as_percent_of_the_mean_size": 1.0, "mean_absolute_difference_in_changes_between_members_as_percent_of_their_mean_size": 3.4}, "RPBE against r²SCAN+rVV10": {"on_each_member's_sign": {"agree": 4, "disagree": 0}, "on_each_pair's_order": {"agree": 6, "disagree": 0}, "mean_difference": 0.0725, "mean_absolute_difference_as_percent_of_the_mean_size": 6.6, "mean_absolute_difference_in_changes_between_members_as_percent_of_their_mean_size": 14.5}}}, {"quantity": "the reaction energy, in eV", "methods_and_checks": ["Plane-wave PAW DFT on slabs in the DFT code, with no zero-point terms. A learned potential proposed the structures, r²SCAN+rVV10 converged them, and any other method is a single point on those. This sort of step passed our check against measurements. Against 3 measured barriers to breaking a C–H bond of an alkyl or of formate, on Cu and Al, with zero-point terms added, r²SCAN+rVV10 was off by 0.17 eV on average (16% of their mean size), and too low in each. On the same structures the error was 0.20 eV (19%) in rev-vdW-DF2, 0.23 eV (22%) in RPBE. Of 2 differences over 0.3 eV between those cases, r²SCAN+rVV10 had the right sign in 2, and was off by 0.21 eV (30%) on average. One reference rests on a desorption peak with an assumed prefactor, and no other bond or metal was checked. RPBE has no dispersion term, so can put a state that dispersion binds, as it does a large adsorbed molecule, far too high. The methods' agreement is therefore also counted without it."], "members": [{"member": "Cp", "r²SCAN+rVV10": 1.08, "rev-vdW-DF2": 1.15, "RPBE": 1.21}, {"member": "Et", "r²SCAN+rVV10": 0.06, "rev-vdW-DF2": 0.1, "RPBE": 0.19}, {"member": "Me", "r²SCAN+rVV10": 0.73, "rev-vdW-DF2": 0.82, "RPBE": 0.95}, {"member": "NMe₂", "r²SCAN+rVV10": 0.17, "rev-vdW-DF2": 0.15, "RPBE": 0.03}], "agreement": {"margin": 0.03, "all methods but RPBE": {"on_each_member's_sign": {"agree": 4, "disagree": 0}, "on_each_pair's_order": {"agree": 6, "disagree": 0}}, "all methods": {"on_each_member's_sign": {"agree": 3, "disagree": 0, "too_close_to_tell": 1}, "on_each_pair's_order": {"agree": 5, "disagree": 1}}, "rev-vdW-DF2 against r²SCAN+rVV10": {"on_each_member's_sign": {"agree": 4, "disagree": 0}, "on_each_pair's_order": {"agree": 6, "disagree": 0}, "mean_difference": 0.045, "mean_absolute_difference_as_percent_of_the_mean_size": 10.8, "mean_absolute_difference_in_changes_between_members_as_percent_of_their_mean_size": 9.9}, "RPBE against r²SCAN+rVV10": {"on_each_member's_sign": {"agree": 3, "disagree": 0, "too_close_to_tell": 1}, "on_each_pair's_order": {"agree": 5, "disagree": 1}, "mean_difference": 0.085, "mean_absolute_difference_as_percent_of_the_mean_size": 30.4, "mean_absolute_difference_in_changes_between_members_as_percent_of_their_mean_size": 29.8}}}]}